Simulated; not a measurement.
{"formula": "PrCuSb2", "space_group": "P4/nmm", "property": "surface energy and work function", "of": {"face": "(1 0 1)", "termination": "Sb, with CuSb at 0.59 Å beneath it as cut"}, "method": {"name": "r²SCAN on a slab", "program": "our DFT code", "known_error": "In our r²SCAN tests, work functions were 0.2 eV too low on average and up to 0.7 (37 faces of 16 crystals), and five elements' mean surface energies within 21% of measurement; compounds' are untested."}, "notes": ["The surface stress is rough: in our test on one face of a metal, it went from 0.8 to 1.9 N/m with the mesh and the thickness.", "The slab is bare and stoichiometric. A learned potential (PET-OMat) chose its cut and starting positions, from which r²SCAN relaxed it. A reconstruction may have been missed, and no other thickness was tried.", "The values leave out spin–orbit coupling.", "The remaining notes are on the crystal's structure and ground state.", "Pr is calculated as trivalent, with its 4f electrons held in the core, so their moment and levels are left out. Its PAW file is pslibrary's, regenerated with an added f projector that was set by agreement with VASP.", "The ground state's values with spin–orbit coupling are our DFT code's without it, plus the changes that VASP finds in r²SCAN, since our DFT code can't add it with our PAW files that hold 4f electrons in the core."], "structure": {"origin_choice": 2, "cell": {"a": 4.337, "c": 10.41}, "sites": [["Pr", "2c", 0.25, 0.25, 0.2525], ["Cu", "2a", 0.75, 0.25, 0], ["Sb", "2b", 0.75, 0.25, 0.5], ["Sb", "2c", 0.25, 0.25, 0.8532]], "relaxed_in": "r²SCAN", "starting_structure": "a calculated one from the Materials Project", "slab": {"atoms": 24, "thickness_A": 12.0, "surface_cell": {"a": 4.34, "b": 11.28, "gamma": 90.0}}}, "values": {"surface_energy_J_per_m2": 0.77, "work_function_eV": 4.36, "tensile_surface_stress_averaged_over_directions_N_per_m": 1.0, "outer_atoms_move_out_from_slab_middle_A": {"Sb": -0.02}}, "ground_state": {"method": "r²SCAN", "program": "our DFT code", "energy_above_hull_meV_per_atom": 0, "magnetic_order_without_4f_moments": "none"}, "notes_on_the_results": {"notes": ["The cut breaks 12.3 Pr–Sb (3.26 to 3.37 Å), 4.1 Cu–Cu (3.07 Å), 4.1 Cu–Sb (2.65 Å), 4.1 Pr–Cu (3.41 Å) and 4.1 Sb–Sb (3.07 Å) bonds per nm², for the two new faces together."]}, "run_times": {"this_property": ["The learned potential PET-OMat, first guess at the structure, which DFT may not use (8 atoms): 11 s on 4 vCPUs (AMD EPYC).", "The learned potential PET-OMat, screening and relaxations of candidate slabs, 3 runs (at most 112 atoms): from 35 s (1 face) to 3.0 min (12 faces) on 16 vCPUs (AMD EPYC), summing to 4.2 min.", "Our DFT code, r²SCAN relaxation in a fixed cell, 4 runs (cell with vacuum): from 24 s (16 atoms, 81 k-points, 5 steps) to 54 s (32 atoms, 45 k-points, 5 steps) on 16 vCPUs (AMD EPYC), summing to 2.9 min.", "Our DFT code, r²SCAN single point, 5 runs: from 23 s (16 atoms, 169 k-points, cell with vacuum) to 58 s (32 atoms, 91 k-points, cell with vacuum) on 16 vCPUs (AMD EPYC), summing to 3.0 min.", "Our DFT code, r²SCAN single point, 3 runs (8 atoms): from 24 s (1,183 k-points) to 71 s (1,105 k-points) on 4 vCPUs (AMD EPYC), summing to 2.5 min.", "Together these used 2.9 vCPU-hours.", "These runs were for 4 cuts of its faces together."]}}